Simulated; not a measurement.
{"series": "Core levels after adsorption of the monoaminosilanes on fluorinated monoclinic HfO₂(-111), with 18.3 F per nm²", "what_changes": "the amino group", "about": "These values are gathered from the members' own records, and the series may have further members that aren't given here. A pair of members is compared in the methods that have both. The methods disagree on it if two put it in opposite orders, each by more than any stated margin, and it's otherwise too close to tell if one is within that margin. Signs are counted likewise. A percentage is null where the mean size is within the margin. Agreement between methods doesn't show that they're right.", "quantities": [{"quantity": "Si 2p3/2 binding energy from the clean face's vacuum level, in eV", "methods_and_checks": ["Plane-wave PAW DFT in VASP 6.6.1, as the difference of total energies with and without a core hole, corrected on a surface for the hole's periodic images. Each functional takes the same structure, which r²SCAN+rVV10 in our DFT code relaxed, mostly from a learned potential's proposal. Each element's binding energies are tied to one measured line, so the functionals' agreement on their size shows little, and it's their changes between members that test them. The runs have a frozen core, and on our test molecules r²SCAN's 2p shifts of Al, Si, P and S were on average 6 to 7% larger than all-electron PySCF's, by up to 0.6 eV, and some metals' were off by as large a share or more. A small shift whose initial- and final-state parts nearly cancel can be off by a larger one. A member with unlike atoms of an element gives the sort that its note names. Unless the quantity names an element, that atom can be of another element from one member to the next, as the one that binds comes first. Outside metals each face has its own zero, its vacuum level, so a change of binding energy between faces includes that of their potentials, and spectra wouldn't show it as it stands. Members can differ in their site and coverage, and their own records have the known errors."], "members": [{"member": "SiH3(NiPr2)", "note": "2p3/2 of Si in SiH3(NiPr2), bonded to 3 H and N; its sort is unchecked against measurements", "r²SCAN": 106.84, "HSE06": 106.92, "PBEsol": 106.74}, {"member": "SiH3(NSi2H6)", "note": "2p3/2 of Si in SiH3(NSi2H6), bonded to 3 H and N; the mean of 2 at 106.72 and 1 at 107.23 in r²SCAN; its sort is unchecked against measurements", "r²SCAN": 106.89, "HSE06": 106.92, "PBEsol": 106.81}], "agreement": {"margin": 0.1, "all methods": {"on_each_member's_sign": {"agree": 2, "disagree": 0}, "on_each_pair's_order": {"agree": 0, "disagree": 0, "too_close_to_tell": 1}}, "HSE06 against r²SCAN": {"on_each_member's_sign": {"agree": 2, "disagree": 0}, "on_each_pair's_order": {"agree": 0, "disagree": 0, "too_close_to_tell": 1}, "mean_difference": 0.055, "mean_absolute_difference_as_percent_of_the_mean_size": 0.1, "mean_absolute_difference_in_changes_between_members_as_percent_of_their_mean_size": null}, "PBEsol against r²SCAN": {"on_each_member's_sign": {"agree": 2, "disagree": 0}, "on_each_pair's_order": {"agree": 0, "disagree": 0, "too_close_to_tell": 1}, "mean_difference": -0.09, "mean_absolute_difference_as_percent_of_the_mean_size": 0.1, "mean_absolute_difference_in_changes_between_members_as_percent_of_their_mean_size": null}}}, {"quantity": "shift of the named atom's line from the free molecule's, in eV", "methods_and_checks": ["Plane-wave PAW DFT in VASP 6.6.1, as the difference of total energies with and without a core hole, corrected on a surface for the hole's periodic images. Each functional takes the same structure, which r²SCAN+rVV10 in our DFT code relaxed, mostly from a learned potential's proposal. Each element's binding energies are tied to one measured line, so the functionals' agreement on their size shows little, and it's their changes between members that test them. The runs have a frozen core, and on our test molecules r²SCAN's 2p shifts of Al, Si, P and S were on average 6 to 7% larger than all-electron PySCF's, by up to 0.6 eV, and some metals' were off by as large a share or more. A small shift whose initial- and final-state parts nearly cancel can be off by a larger one. A member with unlike atoms of an element gives the sort that its note names. Unless the quantity names an element, that atom can be of another element from one member to the next, as the one that binds comes first. Outside metals each face has its own zero, its vacuum level, so a change of binding energy between faces includes that of their potentials, and spectra wouldn't show it as it stands. Members can differ in their site and coverage, and their own records have the known errors."], "members": [{"member": "SiH3(NiPr2)", "note": "2p3/2 of Si in SiH3(NiPr2), bonded to 3 H and N; counted from free SiH3(NiPr2)'s Si bonded to 3 H and N; its sort is unchecked against measurements", "r²SCAN": 0.42, "HSE06": 0.48, "PBEsol": 0.36}, {"member": "SiH3(NSi2H6)", "note": "2p3/2 of Si in SiH3(NSi2H6), bonded to 3 H and N; the mean of 2 at -0.43 and 1 at 0.07 in r²SCAN; counted from free SiH3(NSi2H6)'s Si bonded to 3 H and N; its sort is unchecked against measurements", "r²SCAN": -0.26, "HSE06": -0.23, "PBEsol": -0.3}], "agreement": {"margin": 0.1, "all methods": {"on_each_member's_sign": {"agree": 2, "disagree": 0}, "on_each_pair's_order": {"agree": 1, "disagree": 0}}, "HSE06 against r²SCAN": {"on_each_member's_sign": {"agree": 2, "disagree": 0}, "on_each_pair's_order": {"agree": 1, "disagree": 0}, "mean_difference": 0.045, "mean_absolute_difference_as_percent_of_the_mean_size": 13.2, "mean_absolute_difference_in_changes_between_members_as_percent_of_their_mean_size": 4.4}, "PBEsol against r²SCAN": {"on_each_member's_sign": {"agree": 2, "disagree": 0}, "on_each_pair's_order": {"agree": 1, "disagree": 0}, "mean_difference": -0.05, "mean_absolute_difference_as_percent_of_the_mean_size": 14.7, "mean_absolute_difference_in_changes_between_members_as_percent_of_their_mean_size": 2.9}}}, {"quantity": "N 1s binding energy from the clean face's vacuum level, in eV", "methods_and_checks": ["Plane-wave PAW DFT in VASP 6.6.1, as the difference of total energies with and without a core hole, corrected on a surface for the hole's periodic images. Each functional takes the same structure, which r²SCAN+rVV10 in our DFT code relaxed, mostly from a learned potential's proposal. Each element's binding energies are tied to one measured line, so the functionals' agreement on their size shows little, and it's their changes between members that test them. The runs have a frozen core, and on our test molecules r²SCAN's 2p shifts of Al, Si, P and S were on average 6 to 7% larger than all-electron PySCF's, by up to 0.6 eV, and some metals' were off by as large a share or more. A small shift whose initial- and final-state parts nearly cancel can be off by a larger one. A member with unlike atoms of an element gives the sort that its note names. Unless the quantity names an element, that atom can be of another element from one member to the next, as the one that binds comes first. Outside metals each face has its own zero, its vacuum level, so a change of binding energy between faces includes that of their potentials, and spectra wouldn't show it as it stands. Members can differ in their site and coverage, and their own records have the known errors."], "members": [{"member": "SiH3(NiPr2)", "note": "1s of N in SiH3(NiPr2), bonded to 2 C and Si; its sort is unchecked against measurements", "r²SCAN": 403.85, "HSE06": 403.89, "PBEsol": 404.01}, {"member": "SiH3(NSi2H6)", "note": "1s of N in SiH3(NSi2H6), bonded to 3 Si; its sort is unchecked against measurements", "r²SCAN": 403.71, "HSE06": 403.74, "PBEsol": 403.8}], "agreement": {"margin": 0.1, "all methods": {"on_each_member's_sign": {"agree": 2, "disagree": 0}, "on_each_pair's_order": {"agree": 1, "disagree": 0}}, "HSE06 against r²SCAN": {"on_each_member's_sign": {"agree": 2, "disagree": 0}, "on_each_pair's_order": {"agree": 1, "disagree": 0}, "mean_difference": 0.035, "mean_absolute_difference_as_percent_of_the_mean_size": 0.0, "mean_absolute_difference_in_changes_between_members_as_percent_of_their_mean_size": 7.1}, "PBEsol against r²SCAN": {"on_each_member's_sign": {"agree": 2, "disagree": 0}, "on_each_pair's_order": {"agree": 1, "disagree": 0}, "mean_difference": 0.125, "mean_absolute_difference_as_percent_of_the_mean_size": 0.0, "mean_absolute_difference_in_changes_between_members_as_percent_of_their_mean_size": 50.0}}}, {"quantity": "shift from the substrate's own line, of a surface atom that the species has changed, in eV", "methods_and_checks": ["Plane-wave PAW DFT in VASP 6.6.1, as the difference of total energies with and without a core hole, corrected on a surface for the hole's periodic images. Each functional takes the same structure, which r²SCAN+rVV10 in our DFT code relaxed, mostly from a learned potential's proposal. Each element's binding energies are tied to one measured line, so the functionals' agreement on their size shows little, and it's their changes between members that test them. The runs have a frozen core, and on our test molecules r²SCAN's 2p shifts of Al, Si, P and S were on average 6 to 7% larger than all-electron PySCF's, by up to 0.6 eV, and some metals' were off by as large a share or more. A small shift whose initial- and final-state parts nearly cancel can be off by a larger one. A member with unlike atoms of an element gives the sort that its note names. Unless the quantity names an element, that atom can be of another element from one member to the next, as the one that binds comes first. Outside metals each face has its own zero, its vacuum level, so a change of binding energy between faces includes that of their potentials, and spectra wouldn't show it as it stands. Members can differ in their site and coverage, and their own records have the known errors."], "members": [{"member": "SiH3(NiPr2)", "note": "4f7/2 of surface Hf bonded to 3 O, 4 F and H; its own record has a doubt; its sort is unchecked against measurements. Its energy was slow to settle, probably as electrons drifted into a level that the hole pulls down, so every functional's value may include some or all of that transfer.", "HSE06": 0.67, "PBEsol": 0.64}, {"member": "SiH3(NSi2H6)", "note": "4f7/2 of surface Hf bonded to 3 O, 4 F and H; its own record has a doubt; its sort is unchecked against measurements. Its energy was slow to settle, probably as electrons drifted into a level that the hole pulls down, so every functional's value may include some or all of that transfer.", "HSE06": 0.83}]}]}